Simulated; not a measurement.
{"formula": "RbPaV2O8", "space_group": "P-3m1", "property": "Bader charges", "method": {"name": "r²SCAN, with Bader's analysis of the density", "program": "our DFT code", "known_error": "In our tests on over 100 crystals, our DFT code's and VASP's mean charges of an element differed by 0.01 e in the median, and by about 0.3 e at most, in perchlorates, where our DFT code's match a calculation with all the electrons."}, "notes": ["Sites are numbered by element in the order of the structure's list, and are given only where an element's atoms differ by 0.05 e or more.", "A Bader charge is not an oxidation state: in a salt it's usually smaller, and in an alloy it also counts how the atoms share the space.", "Our own script averages the atoms' charges, and gives any maximum of the density on a bond between two like atoms of a non-metal or metalloid to those atoms.", "The values leave out spin–orbit coupling.", "The remaining notes are on the crystal's structure and ground state.", "Few compounds of Pa have been made, so a missing competing phase is likelier than usual.", "Where empty 5f levels set the gap, that in r²SCAN can be far narrower than a hybrid functional's, and we haven't tested it against measurement."], "values": {"mean_charges_e": {"Rb": 0.91, "Pa": 3.08, "V": 2.27, "O": -1.07}, "charges_of_unlike_sites_e": {"O1": -0.88, "O2": -1.13}, "mean_basin_volumes_Å3": {"Rb": 27.6, "Pa": 16.0, "V": 7.9, "O": 19.2}}, "structure": {"cell": {"a": 5.827, "c": 7.821}, "sites": [["Rb", "1a", 0, 0, 0], ["Pa", "1b", 0, 0, 0.5], ["V", "2d", "1/3", "2/3", 0.2581], ["O", "2d", "1/3", "2/3", 0.0524], ["O", "6i", 0.1698, 0.8302, 0.3319]], "relaxed_in": "r²SCAN", "starting_structure": "a calculated one from the Alexandria database"}, "ground_state": {"method": "r²SCAN", "program": "our DFT code", "energy_above_hull_meV_per_atom": 0, "magnetic_order": "none"}, "notes_on_the_results": {"notes": ["The basins leave out 7% of the cell, where the density is under 0.001 electrons per bohr³."]}, "run_times": {"this_property": ["Our DFT code, r²SCAN single point with Bader charges (12 atoms, 240 k-points): 10 s on 4 vCPUs (AMD EPYC)."]}}